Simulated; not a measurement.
{"formula": "Ag6Al", "space_group": "I4/mmm", "property": "electric field gradients and quadrupole couplings", "method": {"name": "r²SCAN", "program": "dft", "known_error": "In our tests on 74 crystals, 83 quadrupole couplings of various elements lay typically 10% from the measured ones, and within 25% four times in five, though small ones can be far off."}, "notes": ["The gradients are for atoms at rest. Vzz is the tensor's principal value of largest size. A coupling is the size of eQVzz/h, for the isotope's tabulated quadrupole moment Q (Stone, IAEA, INDC(NDS)-0833, 2021). A site's number counts its element's sites in the structure's order."], "caution": "Some of these results are doubtful; see the notes after them.", "structure": {"cell": {"a": 2.929, "c": 27.681}, "sites": [["Ag", "4e", 0, 0, 0.1406], ["Ag", "4e", 0, 0, 0.2866], ["Ag", "4e", 0, 0, 0.4343], ["Al", "2a", 0, 0, 0]], "relaxed_in": "r²SCAN", "starting_structure": "a calculated one from the Alexandria database"}, "values": {"sites": {"Ag1": {"Vzz_1e21_V_per_m2": 0.67, "asymmetry": 0.0}, "Ag2": {"Vzz_1e21_V_per_m2": null}, "Ag3": {"Vzz_1e21_V_per_m2": 1.52, "asymmetry": 0.0}, "Al": {"Vzz_1e21_V_per_m2": -0.27, "asymmetry": 0.0, "Vzz_axis": "along c", "isotope": "27Al", "quadrupole_coupling_size_MHz": 0.953, "highest_NQR_line_MHz": 0.286}}}, "ground_state": {"method": "r²SCAN", "program": "dft", "energy_above_hull_meV_per_atom": 32, "magnetic_order": "none"}, "notes_on_the_results": {"notes": ["In 10²¹ V/m², Vzz comes out as +0.08 (asymmetry 0.00) at Ag2. That isn't given as a value, since it changes much with the k-points.", "By Löwdin's projections, Al's p orbital along the axis of Vzz holds 1.00 electrons, and the two across it 0.82 each on average. These counts move charge from anions to cations, so they compare only between sites with like neighbours, and to about 0.03 electron. In our tests an imbalance of under 0.2 electron followed the gradient poorly.", "At Ag1 and Ag3, a coarser mesh of k-points may change the gradient by up to a quarter, or by 0.04 × 10²¹ V/m² where it is small."]}, "run_times": {"this_property": ["r²SCAN single point with electric field gradients (7 atoms, 3,136 k-points): 12 s on 16 vCPUs (AMD EPYC).", "r²SCAN single point with electric field gradients (7 atoms, 2,048 k-points): 36 s on 4 vCPUs (Intel Xeon).", "r²SCAN single point (7 atoms, 784 k-points): 18 s on 4 vCPUs (AMD EPYC).", "Together these used 6.8 vCPU-minutes."]}}